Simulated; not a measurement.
{"formula": "Sr2CaO3", "space_group": "P-3m1", "property": "point defect", "of": {"defect": "Ca on Sr's site"}, "method": {"name": "r²SCAN supercell at one k-point, searched from several starting structures in PBEsol, corrected for its size, and set against HSE06's band edges", "program": "VASP 6.6.1, with our DFT code for the band edges and the permittivity, and pydefect 0.10.1 for the correction"}, "notes": ["Charges from +2 to −2 were calculated, in a supercell of 54 atoms whose images lie 10.7 Å apart. There, at one mean-value k-point, away from Γ, VASP relaxed 16 defect structures with PBEsol, and then, with r²SCAN, the best at each charge that the defect held. A relaxation stops, often at its first step in the second functional, once it is predicted to gain under 4 meV more in the first or 8 meV in the second, and that gain is counted. One that runs out of steps may have up to 50 meV left. The size correction (after Kumagai and Oba) uses a static permittivity of 16.2 to 16.4 by axis.", "O₂ is taken as no richer than at 1000 K and 1 bar, and all else is at 0 K.", "An electron that might trap itself beside it wasn't sought. Only the nearest neighbours are listed, so longer bonds may be left out. HSE06 often makes so wide a gap too narrow, by a few tenths of an eV or, in the widest, by over 2 eV, so levels may lie further from one edge or both than is given, and one just inside the true gap may be missed. The edges' error also passes into the formation energies of charged states, and of those with a shallow or localised carrier.", "The remaining notes are on the crystal's structure and ground state.", "The gap in r²SCAN is typically 20 to 30% too narrow, by our tests."], "caution": "Some of these results are doubtful; see the notes after them.", "structure": {"cell": {"a": 3.561, "c": 8.746}, "sites": [["Sr", "2d", "1/3", "2/3", 0.327], ["Ca", "1a", 0, 0, 0], ["O", "1b", 0, 0, 0.5], ["O", "2d", "1/3", "2/3", 0.8459]], "relaxed_in": "r²SCAN", "starting_structure": "a calculated one from the Open Quantum Materials Database"}, "values": {"host_band_gap_eV": 4.87, "stable_charges": [0], "transition_levels": [], "formation_energy_with_fermi_level_at_valence_band_top_eV": {"0": 0.1}, "formation_energy_with_fermi_level_in_mid_gap_eV": 0.1, "growth_for_these_energies": {"favours_the_defect": "most", "chemical_potentials_from_elements_at_0_K_eV": {"Ca": -5.34, "Sr": -4.85}, "in_equilibrium_with": ["the phases into which the crystal would decompose, in its place", "solid CaO from the Materials Project", "solid SrO from the Materials Project"]}}, "ground_state": {"method": "r²SCAN", "program": "our DFT code", "energy_above_hull_meV_per_atom": 25, "magnetic_order": "none"}, "notes_on_the_results": {"notes": ["Aligned by the mean electrostatic potential, HSE06's valence-band top lies 0.74 eV below r²SCAN's, and its conduction-band bottom 0.32 eV above r²SCAN's, whose gap is 3.81 eV with the supercell's settings. Unless it is said below, a deep level stays put while those edges move, so its depth changes by that edge's shift.", "At a charge of 0, it has 6 O at 2.47 Å, where Sr had 6 O at 2.55 Å. At a charge of +1 the defect has the localised hole. 78% of its orbital is on one O. The O's bond to Ca, of 2.47 Å, lengthens by 0.11 Å, and its 5 bonds to Sr, of 2.54 to 2.63 Å, lengthen by between 0.11 and 0.14 Å.", "These energies put the crystal 25 meV per atom above its competing phases of other formulas, which is within the functional's error, so it is taken as level with them, which narrows the chemical potentials' range or fixes them.", "The following capture's numbers are only for information, and aren't settled, since the energy of one of its two charges isn't. At a charge of +1 the defect can capture an electron from the conduction-band bottom, which frees 4.54 eV. The atoms then move, by 2.8 amu^½ Å in mass-weighted distance, and give 1.23 eV to phonons, so the emission peaks at 3.31 eV. Of that relaxation, 0.43 eV is the correction for the cell's size, mostly for the ions' polarisation beyond it. The motion and its forces are only those within the cell. By the forces that set off that motion, the phonons' mean energy is 41 meV, and so the Huang–Rhys factor is 30. That makes the band 0.53 eV wide at half its height in the cold, and 0.65 eV at 300 K. The two states' parabolas cross 2.2 eV up, which is the classical barrier to capture without light. Any error in HSE06's gap passes into these energies.", "A hole traps itself beside it by 0.34 eV, and in the perfect crystal by 0.35 eV, so the defect hardly binds it, and the energy and levels at a charge of +1 aren't counted.", "These numbers aren't settled, and are only for information. With the Fermi level at the valence-band top, the formation energy came out at 0.70 eV at a charge of +2 and −0.23 eV at +1. A localised carrier's energy is from an orbital of the distorted cell without it, and moves with its band edge from r²SCAN to HSE06. Counted from the valence-band top, the runs put the level (+1/0) at 0.34 eV."], "on_the_method": {"known_error": "This sort of defect wasn't checked systematically, but donors' levels deeper than 0.1 eV were 0.4 eV from measured ones on average, and anion vacancies' 0.6 eV; formation energies were 0.5 eV off for Schottky and Frenkel pairs, nearly all in halides, and a like calculation of neutral oxygen vacancies was 0.8 eV off."}}, "run_times": {"this_property": ["Our DFT code, r²SCAN single point (6 atoms, 144 k-points): 5 s on 4 vCPUs (AMD EPYC).", "Our DFT code, HSE06 single point with band energies (6 atoms, 81 k-points, bands at 1 k-point): 13 s on 16 vCPUs (AMD EPYC).", "Our DFT code, r²SCAN single point with band energies (6 atoms, 243 k-points, bands at 4 k-points): 5 s on 4 vCPUs (AMD EPYC).", "Our DFT code, r²SCAN DFPT Γ-point phonons, permittivity and Born charges with their ground state (6 atoms, 144 k-points, further k-points of its own for the field's response): 26 s on 4 vCPUs (AMD EPYC).", "pydefect, finite-size charge corrections, 15 runs: 2 s each on 4 vCPUs (AMD EPYC), summing to 30 s.", "Its runs, timed or not, include those on the perfect crystal, and any on an element, but not those behind its hull of competing phases."]}}